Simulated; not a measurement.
{"formula": "LiAl", "space_group": "Fd-3m", "property": "surface energy and work function", "of": {"face": "(1 1 1)", "termination": "Li, with Al at 0.92 Å beneath it as cut"}, "method": {"name": "r²SCAN on a slab", "program": "dft", "known_error": "In our r²SCAN tests, work functions were 0.2 eV too low on average and up to 0.7 (37 faces of 16 crystals), and five elements' mean surface energies within 21% of measurement; compounds' are untested."}, "notes": ["The surface stress is rough: in our test on one face of a metal, it went from 0.8 to 1.9 N/m with the mesh and the thickness.", "The cut breaks 45.9 Li–Al (2.75 to 3.17 Å), 17.2 Li–Li (2.75 Å) and 5.7 Al–Al (2.75 Å) bonds per nm², for the two new faces together.", "The slab is bare and stoichiometric. A learned potential (PET-OMat) chose its cut and starting positions, from which r²SCAN relaxed it. A reconstruction may have been missed, and no other thickness was tried."], "structure": {"origin_choice": 2, "cell": {"a": 6.343}, "sites": [["Li", "8a", 0.125, 0.125, 0.125], ["Al", "8b", 0.375, 0.375, 0.375]], "relaxed_in": "r²SCAN", "starting_structure": "a calculated one from the Materials Project", "slab": {"atoms": 16, "thickness_A": 14.6, "surface_cell": {"a": 4.49, "b": 4.49, "gamma": 120.0}}}, "values": {"surface_energy_J_per_m2": 0.74, "work_function_eV": 3.18, "tensile_surface_stress_averaged_over_directions_N_per_m": 1.4, "outer_atoms_move_out_from_slab_middle_A": {"Li": 0.17}}, "ground_state": {"method": "r²SCAN", "program": "dft", "energy_above_hull_meV_per_atom": 0, "magnetic_order": "none"}, "run_times": {"this_property": ["The learned potential PET-OMat, first guess at the structure, which DFT may not use (4 atoms): 7 s on 4 vCPUs (Intel Xeon).", "The learned potential PET-OMat, screening and relaxations of candidate slabs, 3 runs (at most 112 atoms): from 31 s (1 face) to 72 s (8 faces) on 16 vCPUs (AMD EPYC), summing to 2.2 min.", "r²SCAN relaxation in a fixed cell, 2 runs (cell with vacuum, 4 steps): 7 s (16 atoms, 81 k-points) and 24 s (28 atoms, 54 k-points) on 4 vCPUs.", "r²SCAN relaxation in a fixed cell (20 atoms, 81 k-points, cell with vacuum, 4 steps): 10 s on 16 vCPUs (AMD EPYC).", "r²SCAN single point, 5 runs: from 9 s (16 atoms, 169 k-points, cell with vacuum) to 56 s (28 atoms, 117 k-points, cell with vacuum) on 4 vCPUs, summing to 2.3 min.", "r²SCAN single point (20 atoms, 169 k-points, cell with vacuum): 13 s on 16 vCPUs (AMD EPYC).", "Together these used 54 vCPU-minutes.", "These runs were for 3 cuts of its faces together."]}}